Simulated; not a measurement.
{"material": "amorphous Ga₀.₆Hf₀.₄O₁.₇ on GaN", "family": "amorphous insulators on GaN and silicon carbide", "design": {"channel": "GaN", "host": "Ga", "guest": "Hf", "share": 0.4, "nitrogen": 0}, "what": "one cell of amorphous Ga₀.₆Hf₀.₄O₁.₇", "formula": "Ga24Hf16O68", "method": "Quenched from the melt with the learned potential PET-MAD, which also gave the vibrations, and relaxed with its cell in r²SCAN (our DFT code). The gap with vibrations is from one snapshot, so its difference from the gap at rest is noisy. A gap is at Γ. It passes over one filled level for every 20 anions, and up to as many empty ones that are spread over fewer than ten atoms. The optical permittivity is from r²SCAN in VASP.", "check_against_measurements": {"summary": "Barriers for holes were compared with 18 photoemission values from three groups, mostly of simple oxides on GaN. A change of insulator within one group's values was 0.63 eV off, against 1.03 eV for predicting no change, but among the metal oxides alone it was hardly better than predicting no change. Barriers for electrons failed the same check (1.6 eV off, no better than no change), and oxynitrides, the interface's own dipole and the other properties are unchecked.", "properties": {"barrier for holes": {"bar": "missed, with an error in a change of 0.63 eV, where 0.5 was allowed and predicting no change gives 1.03", "least_change_taken_as_resolved": "0.65 eV"}}, "failed": {"barrier for electrons": "an error in a change of 1.63 eV, against a bar of 0.50 and 1.60 for predicting no change"}}, "known_limit": "Against 12 measured cases on GaN and SiC, ten of this method's conduction edges were within about 0.8 eV, as often high as low. MgO's was about 3 eV too low, and that of an oxide of Al and Ti 1.5 eV too high. So a change in the barrier for electrons between insulators was no better than predicting none.", "caveats": ["By our own rule, a cell is partly crystallised if its cations' strongest Bragg peak is over half a perfect crystal's. Glassy ones have 0.15 to 0.4 of it, and some lie between.", "The hybrid's gaps of these glasses can miss those of real films by about 2 eV either way. Silica's is 9.9 eV against a measured 8.9 (Afanas'ev and Stesmans, 2000), and MgO's barriers on GaN are 2.3 eV for holes and 0.1 for electrons, against a measured 1.2 and 2.8 (Supardan and colleagues, 2019)."], "quench_ps": 14.4, "partly_crystallised": false, "density_g_cm3": 7.149, "optical_permittivity_zz": 3.835, "gap_ev": {"r2scan": 3.523, "hse06": 4.644, "dielectric_dependent_pbe0": 5.494, "dielectric_dependent_pbe0_with_vibrations": 5.195}, "cations": {"Ga": {"anions_around": 4.458, "median_bond_angstrom": 1.877}, "Hf": {"anions_around": 6.875, "median_bond_angstrom": 2.13}}, "largest_force_left_ev_angstrom": 0.033, "structure_from_learned_potential": {"lattice_angstrom": [[10.938, 0.0, 0.0], [0.0, 10.938, 0.0], [0.0, 0.0, 10.938]], "sites_fractional": [["O", 0.5499, 0.5521, 0.8087], ["O", 0.0714, 0.4559, 0.5473], ["O", 0.9426, 0.783, 0.765], ["O", 0.8076, 0.567, 0.679], ["O", 0.4177, 0.2599, 0.6215], ["O", 0.6337, 0.7177, 0.0206], ["Hf", 0.7637, 0.0952, 0.0577], ["Hf", 0.6027, 0.989, 0.313], ["Ga", 0.3105, 0.678, 0.2679], ["O", 0.1031, 0.9672, 0.0062], ["Ga", 0.6768, 0.4711, 0.7405], ["O", 0.288, 0.2936, 0.379], ["O", 0.7742, 0.0293, 0.4049], ["Hf", 0.1054, 0.4492, 0.1544], ["Hf", 0.0671, 0.1512, 0.058], ["O", 0.4505, 0.6148, 0.3442], ["Ga", 0.8244, 0.2461, 0.6688], ["Hf", 0.1171, 0.3131, 0.4522], ["O", 0.0768, 0.8637, 0.311], ["O", 0.2443, 0.7835, 0.1537], ["Ga", 0.9302, 0.5079, 0.782], ["Ga", 0.099, 0.817, 0.6953], ["Ga", 0.0712, 0.0699, 0.5937], ["O", 0.1505, 0.1903, 0.8905], ["O", 0.7804, 0.2879, 0.5097], ["O", 0.159, 0.2639, 0.176], ["Ga", 0.5598, 0.1919, 0.8259], ["O", 0.3453, 0.934, 0.7127], ["O", 0.2784, 0.1035, 0.0442], ["O", 0.1256, 0.7139, 0.5617], ["Ga", 0.3766, 0.451, 0.3783], ["O", 0.9459, 0.3404, 0.7557], ["O", 0.1049, 0.6103, 0.0533], ["O", 0.8623, 0.7505, 0.4842], ["Hf", 0.5692, 0.8974, 0.0142], ["O", 0.091, 0.982, 0.7592], ["Ga", 0.731, 0.7076, 0.3824], ["O", 0.7562, 0.5456, 0.4181], ["O", 0.3833, 0.6511, 0.9503], ["Ga", 0.8295, 0.7303, 0.6511], ["O", 0.4768, 0.7354, 0.6161], ["O", 0.5976, 0.0855, 0.9598], ["O", 0.321, 0.481, 0.5361], ["Hf", 0.8457, 0.1958, 0.3416], ["Ga", 0.6641, 0.4043, 0.4563], ["Ga", 0.4623, 0.7441, 0.4575], ["Ga", 0.023, 0.7514, 0.4257], ["O", 0.5827, 0.4531, 0.5976], ["O", 0.7658, 0.9304, 0.9047], ["O", 0.4896, 0.0411, 0.4456], ["Hf", 0.8056, 0.671, 0.0646], ["O", 0.3106, 0.5939, 0.7308], ["Ga", 0.5342, 0.5824, 0.9741], ["Hf", 0.3271, 0.2708, 0.9566], ["O", 0.7862, 0.7102, 0.2304], ["O", 0.004, 0.1647, 0.4366], ["O", 0.9141, 0.1366, 0.179], ["O", 0.3144, 0.8003, 0.3934], ["O", 0.2668, 0.0386, 0.262], ["O", 0.7018, 0.3018, 0.772], ["O", 0.0168, 0.6346, 0.2951], ["O", 0.2486, 0.5181, 0.2696], ["Ga", 0.0711, 0.752, 0.1611], ["Ga", 0.844, 0.9694, 0.5432], ["O", 0.0064, 0.3375, 0.0238], ["O", 0.6066, 0.8145, 0.3951], ["O", 0.1359, 0.2242, 0.6224], ["O", 0.5905, 0.4852, 0.0929], ["O", 0.9156, 0.1003, 0.9477], ["Hf", 0.4071, 0.0819, 0.6042], ["O", 0.5301, 0.3765, 0.3522], ["Ga", 0.6634, 0.9445, 0.765], ["Hf", 0.2526, 0.0026, 0.8701], ["O", 0.8199, 0.522, 0.9129], ["O", 0.9422, 0.794, 0.0441], ["Hf", 0.4173, 0.4279, 0.692], ["O", 0.0026, 0.3812, 0.3138], ["O", 0.2051, 0.7811, 0.8275], ["O", 0.8877, 0.0924, 0.6567], ["O", 0.2312, 0.0337, 0.5213], ["Hf", 0.3969, 0.7645, 0.7735], ["O", 0.0825, 0.5634, 0.7762], ["O", 0.7042, 0.9422, 0.141], ["Ga", 0.8491, 0.3897, 0.0181], ["O", 0.7373, 0.8707, 0.6352], ["Hf", 0.9557, 0.923, 0.9004], ["O", 0.0075, 0.9166, 0.5454], ["O", 0.4788, 0.9278, 0.1817], ["O", 0.2529, 0.3871, 0.8016], ["O", 0.4262, 0.2665, 0.1356], ["O", 0.3728, 0.1354, 0.8224], ["Ga", 0.215, 0.9383, 0.3855], ["Ga", 0.182, 0.5607, 0.6147], ["Hf", 0.2207, 0.5735, 0.9069], ["Ga", 0.8786, 0.4999, 0.3066], ["O", 0.3792, 0.9028, 0.9683], ["Ga", 0.1109, 0.2987, 0.7676], ["O", 0.5862, 0.0783, 0.6992], ["O", 0.556, 0.8385, 0.8333], ["O", 0.8847, 0.5116, 0.1357], ["O", 0.7615, 0.3573, 0.2869], ["O", 0.7283, 0.2808, 0.0422], ["Hf", 0.5981, 0.3301, 0.181], ["Ga", 0.3046, 0.2019, 0.2366], ["O", 0.6643, 0.1519, 0.2359], ["Ga", 0.316, 0.9425, 0.127], ["O", 0.4782, 0.3345, 0.8706], ["O", 0.2477, 0.4297, 0.0254]]}, "structure_after_r2scan": {"lattice_angstrom": [[10.901, -0.065, -0.067], [-0.065, 10.916, 0.095], [-0.067, 0.095, 10.966]], "sites_fractional": [["O", 0.5494, 0.552, 0.8043], ["O", 0.0585, 0.462, 0.5465], ["O", 0.9418, 0.7822, 0.764], ["O", 0.8047, 0.5668, 0.6777], ["O", 0.4201, 0.2583, 0.6238], ["O", 0.6332, 0.7188, 0.018], ["Hf", 0.7655, 0.0964, 0.061], ["Hf", 0.6052, 0.9899, 0.312], ["Ga", 0.3051, 0.6764, 0.2754], ["O", 0.1037, 0.9638, 0.0066], ["Ga", 0.6723, 0.4704, 0.7348], ["O", 0.2913, 0.2896, 0.3786], ["O", 0.7775, 0.0317, 0.404], ["Hf", 0.1068, 0.4467, 0.1512], ["Hf", 0.0684, 0.1473, 0.0601], ["O", 0.4459, 0.6134, 0.3544], ["Ga", 0.8202, 0.2443, 0.6691], ["Hf", 0.1247, 0.3237, 0.4602], ["O", 0.0748, 0.8661, 0.3112], ["O", 0.2433, 0.7825, 0.1579], ["Ga", 0.9275, 0.5065, 0.7808], ["Ga", 0.0971, 0.8206, 0.6933], ["Ga", 0.0719, 0.0746, 0.5916], ["O", 0.1506, 0.1897, 0.8936], ["O", 0.7767, 0.2856, 0.5093], ["O", 0.1646, 0.2635, 0.1705], ["Ga", 0.5543, 0.1902, 0.8255], ["O", 0.3449, 0.9378, 0.7131], ["O", 0.2798, 0.1016, 0.0457], ["O", 0.1231, 0.7169, 0.5619], ["Ga", 0.3773, 0.447, 0.3811], ["O", 0.9428, 0.3391, 0.756], ["O", 0.1081, 0.6115, 0.0528], ["O", 0.8607, 0.7523, 0.4834], ["Hf", 0.5676, 0.8971, 0.0151], ["O", 0.0912, 0.9837, 0.7596], ["Ga", 0.7313, 0.7035, 0.3803], ["O", 0.7607, 0.5421, 0.4189], ["O", 0.3861, 0.6505, 0.9439], ["Ga", 0.8275, 0.7309, 0.6496], ["O", 0.4814, 0.7442, 0.6156], ["O", 0.6004, 0.0832, 0.9586], ["O", 0.3012, 0.4627, 0.5352], ["Hf", 0.8522, 0.1997, 0.3426], ["Ga", 0.6634, 0.4041, 0.4574], ["Ga", 0.4643, 0.7483, 0.4575], ["Ga", 0.0207, 0.7524, 0.4253], ["O", 0.576, 0.4562, 0.5922], ["O", 0.7667, 0.9249, 0.9025], ["O", 0.4916, 0.04, 0.4438], ["Hf", 0.8029, 0.6653, 0.0631], ["O", 0.3099, 0.5947, 0.7229], ["Ga", 0.537, 0.5818, 0.9689], ["Hf", 0.3269, 0.272, 0.9604], ["O", 0.7843, 0.7004, 0.2287], ["O", 0.0088, 0.1718, 0.4428], ["O", 0.9167, 0.1377, 0.1819], ["O", 0.3137, 0.8016, 0.3957], ["O", 0.2659, 0.0379, 0.2621], ["O", 0.6968, 0.302, 0.7672], ["O", 0.0176, 0.6361, 0.2976], ["O", 0.2474, 0.5149, 0.2711], ["Ga", 0.07, 0.7515, 0.161], ["Ga", 0.8427, 0.971, 0.545], ["O", 0.0073, 0.3352, 0.0211], ["O", 0.6097, 0.8131, 0.3916], ["O", 0.1386, 0.2278, 0.6273], ["O", 0.6061, 0.4893, 0.0884], ["O", 0.9158, 0.097, 0.9513], ["Hf", 0.4095, 0.0816, 0.5998], ["O", 0.5323, 0.3784, 0.349], ["Ga", 0.664, 0.9436, 0.7645], ["Hf", 0.2535, 0.0025, 0.8712], ["O", 0.8217, 0.5232, 0.9128], ["O", 0.9402, 0.7904, 0.0445], ["Hf", 0.4121, 0.4256, 0.6935], ["O", 0.0078, 0.379, 0.3143], ["O", 0.2051, 0.7795, 0.8249], ["O", 0.8845, 0.0919, 0.6595], ["O", 0.2314, 0.0366, 0.5203], ["Hf", 0.3963, 0.766, 0.7689], ["O", 0.0812, 0.5609, 0.7762], ["O", 0.7051, 0.9415, 0.1424], ["Ga", 0.8509, 0.3898, 0.0185], ["O", 0.7351, 0.8704, 0.6348], ["Hf", 0.9546, 0.9217, 0.899], ["O", 0.0066, 0.9206, 0.5466], ["O", 0.4792, 0.9285, 0.183], ["O", 0.2524, 0.3864, 0.8019], ["O", 0.4289, 0.2681, 0.1366], ["O", 0.3745, 0.1367, 0.8281], ["Ga", 0.2135, 0.9393, 0.3872], ["Ga", 0.1744, 0.5619, 0.616], ["Hf", 0.2197, 0.5778, 0.9067], ["Ga", 0.8837, 0.5005, 0.3066], ["O", 0.3773, 0.9017, 0.9716], ["Ga", 0.1076, 0.2984, 0.7716], ["O", 0.5855, 0.0779, 0.6997], ["O", 0.5522, 0.8417, 0.8346], ["O", 0.8937, 0.5094, 0.1352], ["O", 0.7662, 0.358, 0.2839], ["O", 0.7288, 0.2808, 0.0412], ["Hf", 0.6023, 0.3318, 0.1798], ["Ga", 0.3073, 0.2012, 0.2384], ["O", 0.665, 0.153, 0.233], ["Ga", 0.3158, 0.9425, 0.1292], ["O", 0.4783, 0.3357, 0.8727], ["O", 0.2496, 0.4324, 0.024]]}, "run_times": ["r²SCAN and HSE06 on the channel's crystal in our DFT code (4 atoms): 11 s on 16 vCPUs (Intel Xeon).", "melt, quench and vibrations of the glass with PET-MAD, 6 runs (108 atoms): 5,828 to 6,264 s each on 4 vCPUs (AMD EPYC).", "r²SCAN relaxation of the glass in our DFT code, 6 runs (108 atoms): 236 to 1,474 s each on 16 vCPUs (AMD EPYC, Intel Xeon).", "levels of the glass in our DFT code, once with HSE06 and twice with dielectric-dependent PBE0, 6 runs (108 atoms): 441 to 980 s each on 16 vCPUs (AMD EPYC, Intel Xeon).", "melt and quench of the insulator on the channel with PET-MAD, 10 runs (293 atoms): 971 to 2,574 s each on 16 vCPUs (AMD EPYC, Intel Xeon).", "r²SCAN relaxation of the stack in our DFT code, 10 runs (383 atoms): 378 to 1,233 s each on 16 vCPUs (AMD EPYC, Intel Xeon)."]}